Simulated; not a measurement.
{"formula": "Y2CoRhZn", "space_group": "Imm2", "property": "magnetic ground state among collinear orders", "method": {"name": "r²SCAN", "program": "dft", "known_error": "On metals of V to Ni other than oxides and halides in our tests, it told rightly whether a magnet has a net moment or is an antiferromagnet in 82 of 96, made strong magnets' net moments 14% too large on average, and gave moments to 13 of 22 that have no magnetic order. Its competing phases and elements may have used any of our builds. Put on one zero, their energies agreed within 0.13 meV per atom in nine of ten, but about one magnetic run in fifty ended in another state."}, "notes": ["The moments are spins alone, and a site's is that within a sphere whose radius is about 0.4 of its atom's shortest bond.", "r²SCAN puts the magnetic metals Cr, Fe and Co too low in energy beside many of their compounds, so one that has been made can seem unstable, most of all where that element is among its competing phases.", "Plain r²SCAN's moments in the antiferromagnetic metals that we tested were about right where the measured ones are large, but 1 to 2 μB too high where those are about 2 μB or less. Plain r²SCAN also gives moments, small or large, to many metals that have no magnetic order."], "caution": "Some of these results are doubtful; see the notes after them.", "values": {"magnetic_order": "antiferromagnetic", "kind_of_order_is_decided_in_this_method": true, "net_moment_μB_per_formula_unit": 0.0, "site_moments_μB": {"Y": [0.04, -0.04], "Co": [1.27, -1.27], "Rh": [0.15, -0.15]}, "list_of_orders": [{"order": "spins opposed in none of the Co–Co pairs at 4.21 Å, all at 5.38 Å and none at 5.53 Å", "energy_meV_per_magnetic_atom": -11.4}, {"order": "the ground state's order (spins opposed in all of the Co–Co pairs at 4.21 Å, half at 5.38 Å and all at 5.53 Å)", "energy_meV_per_magnetic_atom": -8.5}, {"order": "parallel spins", "energy_meV_per_magnetic_atom": 0}, {"order": "spins opposed in none of the Co–Co pairs at 4.21 Å, half at 5.38 Å and all at 5.53 Å", "energy_meV_per_magnetic_atom": 26}]}, "structure": {"cell": {"a": 4.2, "b": 8.245, "c": 5.555}, "sites": [["Y", "4d", 0, 0.2916, 0], ["Co", "2a", 0, 0, 0.2704], ["Rh", "2a", 0, 0, 0.7093], ["Zn", "2b", 0, 0.5, 0.5074]], "relaxed_in": "r²SCAN", "starting_structure": "a calculated one from the Open Quantum Materials Database"}, "ground_state": {"method": "r²SCAN", "program": "dft", "energy_above_hull_meV_per_atom": 54}, "notes_on_the_results": {"notes": ["By their coarse meshes of k-points, the list's energies can be several meV off.", "Spins are opposed in all of the Co–Co pairs at 4.20 Å and in half at 5.40 Å. The spins form alternating (101) layers, 3.4 Å apart.", "This is the lowest state found from six collinear starts. The list's distances and energies, per Co, are from rougher runs with fewer k-points, on the structure relaxed from parallel spins. With the two compared states relaxed and with the full k-points, this state lies 16.9 meV per Co below parallel spins. The order that is lowest in the list ends 2.9 meV per Co above this one. The list leaves out further states, from +38 up."]}}